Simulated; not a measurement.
{"step": "Ni(CH2CHCH2)(Cp)* → Ni(cyclo[CCHCHCHCH])(CH2CHCH2)* + H*", "covered_by": "CH3*, 6 in the cell, or 5.7 a nm²", "abbreviations": {"Cp": "cyclopentadienyl, C5H5"}, "face": "δ-Ni₂Si(100)", "about": "Part of a network of reactions for the thermal atomic layer deposition of Ni2Si on itself. The slab was cut from the crystal at rev-vdW-DF2's lattice (a = 5.016, b = 3.715, c = 7.040 Å), and is 6.9 Å thick, with its lowest 44% of atoms held and Ni outermost. In rev-vdW-DF2 it had the lowest surface energy, by only 1 to 3%, of 57 endings of 9 low-index faces that aren't polar, each in its smallest cell, at chemical potentials midway between those of the film's equilibria with its two neighbouring solids. In rev-vdW-DF2's tests of this slab with Cl, CO and an adatom, a finer k-mesh than the energies' moved an energy of adsorption by up to 0.007 eV (0.5%), a wider cell (where the site was the same) by 0.009 eV (0.7%), and more held layers by 0.07 eV (5.0%), where the percentages are of those energies' mean size. The film is taken to be this form of the crystal, though it may grow in another, or be amorphous.", "method": "Plane-wave PAW DFT in our DFT code. rev-vdW-DF2 made the structures and vibrations, from starts that learned potentials proposed, and r²SCAN+rVV10, optB88-vdW and RPBE are single points on those structures. optB88-vdW is close kin to rev-vdW-DF2, so their agreement shows little. RPBE has no dispersion, so it binds large fragments too weakly, to the slab and to each other. A star marks what is adsorbed. Energies are electronic, with no zero-point energy unless they say so. PET-MAD ran with D3 dispersion. The slab is Ni48Si24, with its lowest 32 atoms held, in a cell of 1.05 nm² by 27.5 Å, with a dipole correction. Its k-mesh is 2×2 shifted for structures and 3×3 for energies, which are extrapolated from a Gaussian smearing of 0.2 eV. Each energy had a search for lower electronic states. rev-vdW-DF2's also tested for a magnet, and the other methods have spin only where it found one. In a bond or a structure the slab's atoms are marked (s) and the layer's (l), and z is from the slab's highest atom under the layer alone. Atoms count as bonded within 1.22 times the sum of their covalent radii plus 0.1 Å, and hollows of different stacking aren't told apart. Wavenumbers are with the slab held still, so by the reduced mass the stretch of a bond to one of its atoms is too low, by up to about half where that atom is much the lighter. The layer is held still too, so the stretch of a heavy atom's bond to one of its light atoms can be several times too low. The layer's copies are spectators, and whatever the equation names is added to them. Every structure has that same count, which stay whole on the slab but are arranged anew, and its energy is taken against the layer alone, as its own search arranged it, which needn't be the lowest way. What is added can squeeze the spectators into the rest of a small cell, which can cost more than on a wide face at this coverage. Only a metal atom that is added, bare or in a complex, may bond to spectators, and not if one of its ligands is their like. Any other bond to one counts as another species, and so as another step. Whether such a layer would form, or last at a process's temperature, isn't tested here. Each reactant and product is at its lowest found, in a cell of its own with the whole layer. But Ni(CH2CHCH2)(Cp)* was sought by landing the free molecule, so a lower form may lie behind a barrier. A path may pass through such a form, and the values still count from the given one.", "the_layer_alone_in_rev-vdW-DF2": {"copies_by_their_bonds": {"C to 1 Ni and 1 Si": 2, "C to 2 Ni; H to 1 Ni": 2, "C to 1 Ni and 1 Si; H to 1 Ni": 2}}, "search": "The learned potential PET-MAD began 18 scans and 40 guesses with the bonds half made, tried tops in 64 further arrangements of the spectators, and refined the lowest. DFT tried 3 of its lowest paths, and a lower one may exist. Moves between sites, of the spectators too, are taken to be faster than the step.", "known_errors": ["Against 15 barriers of small molecules on Ru, Rh, Ir and NiAl, derived from measurements (three are those of functionals that match molecular beams, one of them RPBE), the mean absolute error was 0.41 eV (46% of the mean size) in rev-vdW-DF2, 0.50 (55%) in r²SCAN+rVV10, 0.35 (39%) in optB88-vdW and 0.16 (18%) in RPBE. On average rev-vdW-DF2 put the 7 from the gas 0.56 eV (77%) too low, the 5 splittings on the surface 0.29 eV (31%) too low and the 3 recombinations 0.28 eV (22%) too high. In rev-vdW-DF2, 29 differences between them of over 0.2 eV (0.87 on average) were 58% off, and 86% had the right sign. So rev-vdW-DF2 missed our pass mark (0.2 eV and 25%, with differences under 50% off and 85% right in sign). RPBE met it. Trends between faces are barely tested. No measured case had a halogen, a precursor or a large ligand, or was on Mo or a silicide.", "In all 26 whole reactions that were checked against tabulated enthalpies (of metal halides, carbonyls and RuO₄), all four methods put the way from the gaseous precursor to the film too far uphill, by a mean 1.6 to 1.9 eV a molecule (47% to 57% of the mean size). Their spread doesn't show this error, and how it's shared among the steps is unknown.", "That check is of clean faces. Among spectators only two values were checked, water's binding among O on Ru and CO's barrier to burning among O on Rh (with 0.44 of a layer, against the measured 0.5), and the mean absolute error was 0.18 eV (20% of the mean size) in rev-vdW-DF2, 0.33 (37%) in r²SCAN+rVV10, 0.18 (21%) in optB88-vdW and 0.27 (30%) in RPBE. These are too few for a pass.", "A lower arrangement may exist. A fragment that is no step's reactant has seldom had such a start.", "Of 161 random states and tops on covered faces, a search twice as long from another seed found one lower by over 0.1 eV for 29 (18%), by 1.12 eV at most, and only a higher one for 25. It found one for 1 of the 2 that had none.", "In 14 random cases with no spin in the narrower cells, VASP's r²SCAN+rVV10 gave the saddles' heights over their two ends within 0.008 eV of this program's on average (1.0% of their mean size), and 0.04 eV at worst."], "outcome": "The top is a saddle that was converged on DFT's forces, with a negative curvature along its mode. DFT relaxations from its two sides gave the structures before and after it. Those could stop at 0.05 eV/Å, so either may be a shelf and no true minimum.", "top_above_the_reactants_eV": {"covered": {"rev-vdW-DF2": 0.57, "r²SCAN+rVV10": 0.58, "optB88-vdW": 0.56, "RPBE": 0.85, "range": "0.29 eV, 45% of their mean size (0.02 eV without RPBE)"}, "clean": {"rev-vdW-DF2": 1.43, "r²SCAN+rVV10": 1.39, "optB88-vdW": 1.5, "RPBE": 1.56}}, "top_above_the_free_molecule_eV": {"covered": {"rev-vdW-DF2": -0.07, "r²SCAN+rVV10": -0.21, "optB88-vdW": -0.31, "RPBE": 1.51, "range": "1.82 eV, 347% of their mean size (0.24 eV without RPBE)", "signs": "differ, but only by RPBE's"}, "clean": {"rev-vdW-DF2": -1.83, "r²SCAN+rVV10": -2.17, "optB88-vdW": -1.6, "RPBE": 0.26}}, "rise_of_the_top_from_the_clean_face_eV": {"rev-vdW-DF2": 1.76, "r²SCAN+rVV10": 1.96, "optB88-vdW": 1.29, "RPBE": 1.25, "range": "0.71 eV, 45% of their mean size (0.67 eV without RPBE)", "signs": "agree"}, "rates": {"about": "By transition-state theory, at kT/h over the highest in free energy of the top and the two sides, with no tunnelling, diffusion or count of equivalent paths. Where two fragments meet, a constant is per site, and is to be multiplied by both coverages. The adsorbate's atoms vibrate harmonically on a rigid slab, with imaginary modes and those under 50 cm⁻¹ raised to that, which understates the entropy of what is loosely bound. They leave out the layer's own vibrations and the entropy of its arrangements. The products apart have no energy here, so no rise to them is counted.", "°C": [200, 300, 400], "forward": {"rev-vdW-DF2_zero_point_change_to_the_top_eV": -0.14, "rev-vdW-DF2_prefactor_over_the_top_at_300_°C_per_s": "1.6e+12", "log10_rate_constant_per_s": {"rev-vdW-DF2": [7.6, 8.4, 9.0], "r²SCAN+rVV10": [7.5, 8.4, 9.0], "optB88-vdW": [7.7, 8.5, 9.1], "RPBE": [4.6, 6.0, 7.0], "range": [3.1, 2.5, 2.1], "range_without_RPBE": [0.2, 0.1, 0.1]}}, "from_the_gas": {"about": "Of an ideal gas that is trapped at every collision, and then either leaves or takes this step, on 15 sites a nm². It assumes a free way to where the path begins, which may be a ready hole in the layer, so the real chance may be orders of magnitude lower.", "collisions_per_site_and_s_at_10_Pa": [6300.0, 5700.0, 5300.0], "log10_chance_per_collision_if_the_way_in_is_free": {"rev-vdW-DF2": [-3.7, -3.9, -4.0], "r²SCAN+rVV10": [-2.2, -2.7, -2.9], "optB88-vdW": [-1.2, -1.8, -2.2], "RPBE": [-20.6, -17.8, -15.8], "range": [19.4, 16.0, 13.6], "range_without_RPBE": [2.5, 2.1, 1.8]}}}, "in_rev-vdW-DF2": {"apart": {"Ni(CH2CHCH2)(Cp)*": "C to 1 Ni (×2)"}, "along_the_path": {"before": {"eV_against_the_top_on_the_structures_mesh": -0.38, "parting_C16–H17_Å": 1.13, "bonded": "C to 1 Ni; H to 1 Ni"}, "top": {"eV_against_the_top_on_the_structures_mesh": 0.0, "parting_C16–H17_Å": 1.56, "bonded": "C to 2 Ni; H to 1 Ni"}, "after": {"eV_against_the_top_on_the_structures_mesh": -0.5, "parting_C16–H17_Å": 2.52, "bonded": "Ni to 1 Ni; C to 2 Ni; H to 1 Ni"}}, "at_the_top": {"bonds_to_the_slab_Å": {"C16–Ni(s)": [1.97, 2.17], "H17–Ni(s)": [1.52]}, "own_bonds_Å": {"Ni1–C2": 2.01, "Ni1–C5": 1.94, "C2–C5": 1.42, "Ni1–C7": 2.01, "C5–C7": 1.42, "Ni1–C10": 2.11, "Ni1–C12": 2.11, "C10–C12": 1.42, "Ni1–C14": 2.07, "C12–C14": 1.43, "Ni1–C16": 2.2, "C14–C16": 1.46, "Ni1–C18": 2.07, "C10–C18": 1.43, "C16–C18": 1.46}, "bader_charge_e": -0.02, "bader_charges_e": {"Ni1": 0.59, "C2": -0.13, "C5": -0.07, "C7": -0.13, "C10": -0.1, "C12": -0.1, "C14": -0.12, "C16": -0.24, "C18": -0.12}, "work_function_eV": {"the_layer_alone": 3.9, "with_it": 3.48}, "wavenumbers_cm-1": "449i 52 56 77 92 95 146 158 195 197 301 344 364 383 400 456 515 553 559 588 708 747 780 808 830 833 883 884 893 898 899 935 985 1004 1012 1041 1092 1140 1175 1209 1251 1314 1369 1372 1392 1450 1469 1660 3017 3020 3052 3114 3116 3119 3133 3168 3169", "to_the_nearest_spectators_Å": ["H19–H(l) 2.23", "H15–H(l) 2.23", "H3–H(l) 2.44"], "structure_Å": "Ni1 0.00 0.00 3.57; C2 -1.82 -0.17 4.40; H3 -2.41 -0.71 3.66; H4 -2.29 0.73 4.82; C5 -0.80 -0.84 5.12; H6 -0.45 -0.47 6.09; C7 -0.07 -1.82 4.40; H8 -0.57 -2.45 3.66; H9 0.85 -2.24 4.82; C10 1.88 0.95 3.43; H11 2.70 0.87 4.15; C12 0.85 1.93 3.43; H13 0.72 2.74 4.15; C14 -0.01 1.65 2.32; H15 -0.92 2.19 2.08; C16 0.54 0.57 1.51; H17 -0.54 -0.57 1.57; C18 1.65 0.08 2.32; H19 2.24 -0.80 2.08; Ni(s) 1.24 1.31 -0.40; Ni(s) -0.38 -0.40 0.07; H(l) 4.23 -1.18 1.14; H(l) -1.41 4.16 1.14; H(l) -3.11 -1.98 1.70"}}, "notes": ["Ni(CH2CHCH2)(Cp)* is bound differently on the clean face (Ni to 3 Ni and 2 Si; C to 2 Ni; C to 1 Ni (×5)), so the two faces' values are of unlike states.", "The two faces' tops are bound in unlike ways, so their difference includes a change of path.", "In RPBE the reactant lies above the free molecule at this structure, so barriers and rates from that state mean little there."], "doubts": ["The barrier to getting through the layer from the gas has no estimate here, and may be what limits this step.", "Some of these results are doubtful; see the notes after them."], "notes_on_the_results": {"doubts": ["Ni(CH2CHCH2)(Cp)* on the clean face has a ring that lies on the slab, and holds its Ni by only one carbon, so it's well on the way to splitting."]}, "run_times": ["a search for a fragment's layers with the learned potential PET-MAD (128 atoms): 4,449 s on 16 vCPUs (AMD EPYC).", "anneals by molecular dynamics, and relaxations with a learned potential, and not DFT (96 atoms): 133 s on one shared H100.", "relaxations with a learned potential, and not DFT (96 atoms): 2 s on one shared H100.", "rev-vdW-DF2 relaxation of a slab in our DFT code, 5 runs (96 atoms): 64 to 134 s each on 16 vCPUs (AMD EPYC, Intel Xeon).", "rev-vdW-DF2 single point on a slab in our DFT code, with a search for lower electronic states, 4 runs (96 to 115 atoms): 70 to 1,245 s each on 16 vCPUs (AMD EPYC, Intel Xeon).", "a search for a fragment's poses with the learned potential PET-MAD (91 atoms): 1,487 s on 16 vCPUs (AMD EPYC).", "a search for a step's saddles with the learned potential PET-MAD, 2 runs (91 to 115 atoms): 1,383 to 1,806 s each on 16 vCPUs (AMD EPYC).", "a search for a fragment's poses among spectators with the learned potential PET-MAD (115 atoms): 1,811 s on 16 vCPUs (Intel Xeon).", "rev-vdW-DF2 search for a saddle and its ends in our DFT code, with the learned potential PET-MAD choosing the steps (115 atoms): 3,105 s on 16 vCPUs (Intel Xeon).", "r²SCAN+rVV10 single point on a slab in our DFT code, with a search for lower electronic states, 2 runs (96 to 115 atoms): 293 to 335 s each on 16 vCPUs (Intel Xeon).", "optB88-vdW single point on a slab in our DFT code, with a search for lower electronic states, 2 runs (96 to 115 atoms): 66 to 163 s each on 16 vCPUs (AMD EPYC, Intel Xeon).", "RPBE single point on a slab in our DFT code, with a search for lower electronic states, 2 runs (96 to 115 atoms): 36 to 80 s each on 16 vCPUs (AMD EPYC, Intel Xeon).", "rev-vdW-DF2 force constants of an adsorbate by finite differences in our DFT code, 4 runs (115 atoms): 516 to 1,450 s each on 16 vCPUs (AMD EPYC, Intel Xeon)."]}